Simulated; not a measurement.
{"material": "Ge/Cd₀.₁₂₅Mg₀.₈₇₅S₀.₉₃₇₅Se₀.₀₆₂₅ on Ge(110)", "family": "junctions between semiconductors of different families", "design": {"substrate": "Ge", "face": "110", "first": "Ge", "second": "Cd0.125Mg0.875S0.9375Se0.0625"}, "method": "VASP, version 6.6.1. Each layer is strained to the substrate's lattice and relaxed in r²SCAN+rVV10, an alloy as one quasirandom cell of 32 atoms. Its band edges are HSE06's, plus the shift that spin–orbit coupling gives the valence edge at Γ in r²SCAN. An alloy's conduction edge is the centre of its lowest valley, by our own unfolding of the cell's states. A cubic alloy's valence edge comes from the centre of its cell's three top levels, which our own code splits again by the standard three-band formula, with the parent crystals' calculated splitting under that strain and the cell's own strength of spin–orbit coupling. A superlattice of the two, of 24 to 128 atoms and relaxed in r²SCAN, lines them up by the electrostatic potential at its inner atoms. Our own optimiser moves the atoms, and a step whose electrons don't converge is discarded and repeated with another algorithm.", "check_against_measurements": {"summary": "Against 14 measured junctions between families, the barrier for holes missed by 0.38 eV on average and by up to 0.75. Ten have germanium or its tin alloy as one side, six of them from one laboratory, and all ten steps came out too large in size. Only two join a III–V to a II–VI, and both came out about 0.2 eV too small. The other two, with silicon and copper chloride, came out 0.6 eV too small, and silicon-rich layers were left out of these rules after that was seen. Ten were measured on (001), where the offset depends on the interface's make-up, and all were calculated on (110). Barriers for electrons missed by 0.34 on average, their changes were no better than predicting none, and the gaps weren't scored.", "properties": {"barrier for holes": {"bar": "missed, with values 0.38 eV off on average against a bar of 0.34, though its error in a change is 0.17 where predicting no change has 0.49", "least_change_taken_as_resolved": "0.65 eV"}}, "failed": {"barrier for electrons": "an error in a change of 0.34 eV, against a bar of 0.17 and 0.33 for predicting no change"}}, "no_result": "The superlattice's relaxation did not settle.", "run_times": ["r²SCAN+rVV10 relaxation of a strained layer in VASP, 2 runs (4 to 32 atoms): 65 to 2,383 s each on 16 vCPUs (Intel Xeon).", "r²SCAN and HSE06 levels of a strained layer in VASP, 2 runs (4 to 32 atoms): 246 to 1,192 s each on 16 vCPUs (AMD EPYC, Intel Xeon).", "r²SCAN levels of a strained layer, without and with spin–orbit coupling, in VASP, 2 runs (4 to 32 atoms): 62 to 680 s each on 16 vCPUs (AMD EPYC, Intel Xeon).", "r²SCAN relaxation of the superlattice in VASP, 2 runs (128 atoms): 4,566 to 6,905 s each on 60 vCPUs (AMD EPYC)."]}